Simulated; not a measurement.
{"step": "Rh(CH2CHCH2)(CO)2* → Rh(CH2CCH2)(CO)2* + H*", "covered_by": "Cl*, 12 in the cell, or 7.6 a nm²", "face": "MnP-type RhSi(011)", "about": "Part of a network of reactions for the thermal atomic layer deposition of RhSi on itself. The slab was cut from the crystal at rev-vdW-DF2's lattice (a = 5.570, b = 3.107, c = 6.393 Å), and is 7.0 Å thick, with its lowest 50% of atoms held and Si outermost. In rev-vdW-DF2 it had the lowest surface energy of 38 endings of 9 low-index faces that aren't polar, each in its smallest cell, at chemical potentials midway between those of the film's equilibria with its two neighbouring solids. In rev-vdW-DF2's tests of this slab with Cl, CO and an adatom, a finer k-mesh than the energies' moved an energy of adsorption by up to 0.02 eV (1.2%), and more held layers by 0.05 eV (3.8%), where the percentages are of those energies' mean size. The film is taken to be this form of the crystal, though it may grow in another, or be amorphous.", "method": "Plane-wave PAW DFT in our DFT code. rev-vdW-DF2 made the structures and vibrations, from starts that learned potentials proposed, and r²SCAN+rVV10, optB88-vdW and RPBE are single points on those structures. optB88-vdW is close kin to rev-vdW-DF2, so their agreement shows little. RPBE has no dispersion, so it binds large fragments too weakly, to the slab and to each other. A star marks what is adsorbed. Energies are electronic, with no zero-point energy unless they say so. PET-MAD ran with D3 dispersion. The slab is Rh48Si48, with its lowest 48 atoms held, in a cell of 1.58 nm² by 25 Å, with a dipole correction. Its k-mesh is 2×2 shifted for structures and 2×2 shifted for energies, which are extrapolated from a Gaussian smearing of 0.2 eV. Each energy had a search for lower electronic states. rev-vdW-DF2's also tested for a magnet, and the other methods have spin only where it found one. In a bond or a structure the slab's atoms are marked (s) and the layer's (l), and z is from the slab's highest atom under the layer alone. Atoms count as bonded within 1.22 times the sum of their covalent radii plus 0.1 Å, and hollows of different stacking aren't told apart. Wavenumbers are with the slab held still, so by the reduced mass the stretch of a bond to one of its atoms is too low, by up to about half where that atom is much the lighter. The layer is held still too, so the stretch of a heavy atom's bond to one of its light atoms can be several times too low. The layer's copies are spectators, and whatever the equation names is added to them. Every structure has that same count, which stay whole on the slab but are arranged anew, and its energy is taken against the layer alone, as its own search arranged it, which needn't be the lowest way. What is added can squeeze the spectators into the rest of a small cell, which can cost more than on a wide face at this coverage. Only a metal atom that is added, bare or in a complex, may bond to spectators, and not if one of its ligands is their like. Any other bond to one counts as another species, and so as another step. Whether such a layer would form, or last at a process's temperature, isn't tested here. Each reactant and product is at its lowest found, in a cell of its own with the whole layer. But Rh(CH2CHCH2)(CO)2* was sought by landing the free molecule, so a lower form may lie behind a barrier. A path may pass through such a form, and the values still count from the given one.", "the_layer_alone_in_rev-vdW-DF2": {"copies_by_their_bonds": {"Cl to 1 Si": 8, "Cl to 2 Rh": 4}}, "search": "The learned potential PET-MAD began 18 scans and 40 guesses with the bonds half made, tried tops in 64 further arrangements of the spectators, and refined the lowest. DFT tried 1 of its lowest paths, and a lower one may exist. Moves between sites, of the spectators too, are taken to be faster than the step.", "known_errors": ["Against 15 barriers of small molecules on Ru, Rh, Ir and NiAl, derived from measurements (three are those of functionals that match molecular beams, one of them RPBE), the mean absolute error was 0.41 eV (46% of the mean size) in rev-vdW-DF2, 0.50 (55%) in r²SCAN+rVV10, 0.35 (39%) in optB88-vdW and 0.16 (18%) in RPBE. On average rev-vdW-DF2 put the 7 from the gas 0.56 eV (77%) too low, the 5 splittings on the surface 0.29 eV (31%) too low and the 3 recombinations 0.28 eV (22%) too high. In rev-vdW-DF2, 29 differences between them of over 0.2 eV (0.87 on average) were 58% off, and 86% had the right sign. So rev-vdW-DF2 missed our pass mark (0.2 eV and 25%, with differences under 50% off and 85% right in sign). RPBE met it. Trends between faces are barely tested. No measured case had a halogen, a precursor or a large ligand, or was on Mo or a silicide.", "In all 26 whole reactions that were checked against tabulated enthalpies (of metal halides, carbonyls and RuO₄), all four methods put the way from the gaseous precursor to the film too far uphill, by a mean 1.6 to 1.9 eV a molecule (47% to 57% of the mean size). Their spread doesn't show this error, and how it's shared among the steps is unknown.", "That check is of clean faces. Among spectators only two values were checked, water's binding among O on Ru and CO's barrier to burning among O on Rh (with 0.44 of a layer, against the measured 0.5), and the mean absolute error was 0.18 eV (20% of the mean size) in rev-vdW-DF2, 0.33 (37%) in r²SCAN+rVV10, 0.18 (21%) in optB88-vdW and 0.27 (30%) in RPBE. These are too few for a pass.", "A lower arrangement may exist. A fragment that is no step's reactant has seldom had such a start.", "Of 161 random states and tops on covered faces, a search twice as long from another seed found one lower by over 0.1 eV for 29 (18%), by 1.12 eV at most, and only a higher one for 25. It found one for 1 of the 2 that had none.", "In 14 random cases with no spin in the narrower cells, VASP's r²SCAN+rVV10 gave the saddles' heights over their two ends within 0.008 eV of this program's on average (1.0% of their mean size), and 0.04 eV at worst."], "outcome": "The top is a saddle that was converged on DFT's forces, with a negative curvature along its mode. DFT relaxations from its two sides gave the structures before and after it. Those could stop at 0.05 eV/Å, so either may be a shelf and no true minimum.", "top_above_the_reactants_eV": {"covered": {"rev-vdW-DF2": 1.09, "r²SCAN+rVV10": 1.11, "optB88-vdW": 1.07, "RPBE": 0.72, "range": "0.39 eV, 39% of their mean size (0.04 eV without RPBE)"}, "clean": {"rev-vdW-DF2": 1.81, "r²SCAN+rVV10": 1.97, "optB88-vdW": 1.81, "RPBE": 1.72}}, "top_above_the_free_molecule_eV": {"covered": {"rev-vdW-DF2": -0.14, "r²SCAN+rVV10": -0.36, "optB88-vdW": -0.01, "RPBE": 2.78, "range": "3.14 eV, 382% of their mean size (0.35 eV without RPBE)", "signs": "differ, but only by RPBE's"}, "clean": {"rev-vdW-DF2": -1.02, "r²SCAN+rVV10": -1.18, "optB88-vdW": -0.92, "RPBE": 0.68}}, "rise_of_the_top_from_the_clean_face_eV": {"rev-vdW-DF2": 0.87, "r²SCAN+rVV10": 0.82, "optB88-vdW": 0.91, "RPBE": 2.1, "range": "1.28 eV, 109% of their mean size (0.09 eV without RPBE)", "signs": "agree"}, "entrance": {"about": "A rough estimate of what it costs to get through the layer. PET-MAD pressed the molecule through the layer onto the slab and lifted it off in several ways, and DFT relaxed only the highest point of the lowest one or two, with the height of its centre held and springs that keep its bonds from stretching far, which can raise it. A point whose layer then moved by over 0.8 Å is passed over, so the easiest way in may be lower. It lay 2.0 Å from the slab. That is no saddle, it includes any rearranging of the layer, and the factor has no entropy. The layer moved by up to 0.8 Å in that relaxation, so a point further in may lie higher.", "above_the_free_molecule_eV": {"rev-vdW-DF2": 0.31, "r²SCAN+rVV10": 0.25, "optB88-vdW": 0.18, "RPBE": 2.24, "range": "2.06 eV, 277% of their mean size (0.13 eV without RPBE)", "signs": "agree"}, "°C": [200, 300, 400], "log10_Boltzmann_factor": {"rev-vdW-DF2": [-3.3, -2.7, -2.3], "r²SCAN+rVV10": [-2.7, -2.2, -1.9], "optB88-vdW": [-1.9, -1.6, -1.3], "RPBE": [-23.9, -19.7, -16.8], "range": [22.0, 18.1, 15.5], "range_without_RPBE": [1.4, 1.1, 1.0]}}, "rates": {"about": "By transition-state theory, at kT/h over the highest in free energy of the top and the two sides, with no tunnelling, diffusion or count of equivalent paths. Where two fragments meet, a constant is per site, and is to be multiplied by both coverages. The adsorbate's atoms vibrate harmonically on a rigid slab, with imaginary modes and those under 50 cm⁻¹ raised to that, which understates the entropy of what is loosely bound. They leave out the layer's own vibrations and the entropy of its arrangements. The products apart have no energy here, so no rise to them is counted.", "°C": [200, 300, 400], "forward": {"rev-vdW-DF2_zero_point_change_to_the_top_eV": -0.21, "rev-vdW-DF2_prefactor_over_the_top_at_300_°C_per_s": "9.9e+13", "log10_rate_constant_per_s": {"rev-vdW-DF2": [4.5, 6.2, 7.5], "r²SCAN+rVV10": [4.3, 6.1, 7.4], "optB88-vdW": [4.7, 6.4, 7.7], "RPBE": [8.4, 9.5, 10.2], "range": [4.1, 3.4, 2.8], "range_without_RPBE": [0.4, 0.3, 0.3]}}, "from_the_gas": {"about": "Of an ideal gas that is trapped at every collision, and then either leaves or takes this step, on 15 sites a nm². It assumes a free way to where the path begins, which may be a ready hole in the layer, so the real chance may be orders of magnitude lower, as by the entrance's factor.", "collisions_per_site_and_s_at_10_Pa": [5700.0, 5200.0, 4800.0], "log10_chance_per_collision_if_the_way_in_is_free": {"rev-vdW-DF2": [-4.0, -4.4, -4.6], "r²SCAN+rVV10": [-1.7, -2.4, -2.9], "optB88-vdW": [-5.4, -5.5, -5.6], "RPBE": [-35.1, -30.1, -26.4], "range": [33.4, 27.7, 23.5], "range_without_RPBE": [3.7, 3.1, 2.7]}}}, "in_rev-vdW-DF2": {"apart": {"Rh(CH2CHCH2)(CO)2*": "Rh to 4 Rh and 2 Si; C to 1 Si; C to 1 Rh (×2)"}, "along_the_path": {"before": {"eV_against_the_top_on_the_structures_mesh": -0.94, "parting_C5–H6_Å": 1.09, "bonded": "Rh to 2 Rh and 1 Si; C to 1 Si; C to 1 Rh"}, "top": {"eV_against_the_top_on_the_structures_mesh": 0.0, "parting_C5–H6_Å": 1.44, "bonded": "Rh to 2 Rh and 1 Si; C to 1 Si; C to 1 Rh"}, "after": {"eV_against_the_top_on_the_structures_mesh": -0.42, "parting_C5–H6_Å": 2.44, "bonded": "Rh to 2 Rh and 1 Si; C to 1 Si; H to 1 Rh; C to 1 Rh"}}, "at_the_top": {"bonds_to_the_slab_Å": {"Rh1–Si(s)": [2.33], "Rh1–Rh(s)": [2.78, 2.79], "C2–Si(s)": [1.92], "C10–Rh(s)": [2.02]}, "own_bonds_Å": {"Rh1–C5": 2.17, "C2–C5": 1.49, "Rh1–H6": 1.81, "C5–C7": 1.35, "Rh1–C10": 2.09, "C10–O11": 1.17, "Rh1–C12": 1.9, "C12–O13": 1.15}, "bader_charge_e": -0.74, "bader_charges_e": {"Rh1": 0.14, "C2": -0.62, "C5": -0.2, "C7": -0.01, "C10": 0.86, "O11": -1.07, "C12": 1.02, "O13": -1.08}, "work_function_eV": {"the_layer_alone": 6.03, "with_it": 5.64}, "wavenumbers_cm-1": "807i 54 63 101 118 128 156 163 173 223 266 290 353 368 390 411 434 446 463 501 577 659 732 883 904 921 1037 1099 1124 1281 1363 1396 1561 1889 2036 2933 2992 3028 3132", "to_the_nearest_spectators_Å": ["H3–Cl(l) 2.81", "H4–Cl(l) 2.88", "C10–Cl(l) 3.14"], "structure_Å": "Rh1 0.00 0.00 1.45; C2 -2.40 -2.02 1.87; H3 -3.01 -1.15 2.17; H4 -2.79 -2.92 2.38; C5 -0.94 -1.82 2.14; H6 -0.36 -1.66 0.83; C7 -0.22 -2.60 2.97; H8 -0.71 -3.41 3.53; H9 0.85 -2.47 3.11; C10 1.72 1.17 1.25; O11 2.55 1.37 2.05; C12 -0.35 0.79 3.14; O13 -0.67 1.26 4.14; Rh(s) -0.61 -1.01 -1.07; Rh(s) 1.04 1.57 -0.61; Si(s) -1.32 1.27 0.01; Si(s) -2.62 -2.14 -0.03; Cl(l) -4.51 0.95 1.05; Cl(l) -4.87 -4.89 2.07; Cl(l) 1.01 4.11 2.12"}}, "notes": ["In RPBE the reactant lies above the free molecule at this structure, so barriers and rates from that state mean little there."], "run_times": ["a search for a fragment's layers with the learned potential PET-MAD (116 atoms): 2,883 s on 16 vCPUs (AMD EPYC).", "anneals by molecular dynamics, and relaxations with a learned potential, and not DFT (108 atoms): 26 s on one shared H100.", "relaxations with a learned potential, and not DFT (108 atoms): 1 s on one shared H100.", "rev-vdW-DF2 relaxation of a slab in our DFT code, 5 runs (108 atoms): 94 to 217 s each on 16 vCPUs (AMD EPYC, Intel Xeon).", "rev-vdW-DF2 single point on a slab in our DFT code, with a search for lower electronic states, 4 runs (108 to 121 atoms): 34 to 599 s each on 16 vCPUs (AMD EPYC, Intel Xeon).", "a search for a fragment's poses with the learned potential PET-MAD (109 atoms): 1,769 s on 16 vCPUs (AMD EPYC).", "a search for a step's saddles with the learned potential PET-MAD, 2 runs (109 to 121 atoms): 1,279 to 2,168 s each on 16 vCPUs (AMD EPYC, Intel Xeon).", "a search for a fragment's poses among spectators with the learned potential PET-MAD (121 atoms): 1,286 s on 16 vCPUs (AMD EPYC).", "rev-vdW-DF2 search for a saddle and its ends in our DFT code, with the learned potential PET-MAD choosing the steps (121 atoms): 1,208 s on 16 vCPUs (Intel Xeon).", "r²SCAN+rVV10 single point on a slab in our DFT code, with a search for lower electronic states, 2 runs (108 to 121 atoms): 314 to 386 s each on 16 vCPUs (Intel Xeon).", "optB88-vdW single point on a slab in our DFT code, with a search for lower electronic states, 2 runs (108 to 121 atoms): 28 to 108 s each on 16 vCPUs (AMD EPYC, Intel Xeon).", "RPBE single point on a slab in our DFT code, with a search for lower electronic states, 2 runs (108 to 121 atoms): 33 to 80 s each on 16 vCPUs (AMD EPYC, Intel Xeon).", "rev-vdW-DF2 force constants of an adsorbate by finite differences in our DFT code, 3 runs (121 atoms): 648 to 2,193 s each on 16 vCPUs (AMD EPYC, Intel Xeon)."]}